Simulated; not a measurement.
{"property": "hyperfine couplings of a paramagnetic defect, as ESR and ENDOR would see them", "host": "wurtzite AlN", "formula": "AlN", "defect": "Fe on a site of Al", "symbol": "Fe_Al", "charge": 1, "spin_S": "2", "method": "Every coupling is calculated by DFT, and not measured, in the plane-wave PAW program VASP 6.6.1 (a patched build), with the tensors as in Szász, Hornos, Marsman and Gali (Phys. Rev. B 88, 075202). Each is under its method's name: the screened hybrid HSE06; DD-PBE0, an unscreened hybrid with a share of 1/ε∞ = 0.236 of exact exchange (with ε∞ from r²SCAN in our DFT code); the meta-GGA r²SCAN; or the GGA PBEsol. With less exact exchange a trapped carrier tends to spread further. The cell has 160 sites, on r²SCAN's lattice from our DFT code, with the Γ point alone, a cutoff of 400 eV and the PAW files Al_GW, Fe_pv and N. The starting structure and the spin came from an earlier search over sites, shapes and spins, in r²SCAN and HSE06 in our DFT code. HSE06 relaxed it at that spin, aiming at forces under 0.05 eV/Å. Each method was then made self-consistent at that one structure and spin, from HSE06's orbitals. To show the one k-point's error, which is probably smaller in the hybrids, PBEsol was also run on a 2×2×2 Monkhorst–Pack mesh. The contact term includes VASP's perturbative term for the core's polarisation at Fe and N, which VASP finds with a GGA's potential in every method. It leaves out the frozen core's polarisation at Al. No zero-field splitting is given, since this method can't give one for spins on heavier atoms or on separate anions. The calculation is scalar-relativistic, with no spin–orbit coupling, and so has no g shift and no orbital term. It has no vibrations either. Nuclear spins, moments and abundances are from EasySpin's table, after Stone (IAEA INDC(NDS)-0658 and 0650).", "lab_check": "For transition-metal guests' own nuclei, the method missed its check against 28 measured couplings: HSE06's median error in a coupling's size was 39%, with 8 within 30%. DD-PBE0's was 39%, r²SCAN's 51% and PBEsol's 48%. Even the 16 d³ and d⁵ ions of V to Fe, which have little orbital moment, were all too small in size in HSE06, by 30 to 57%. The 5 d⁷ and d⁸ ions of Co, Ni and Cu, whose orbital term is left out, were all too large, by 15 to 216%. For nuclei other than transition-metal guests' own, the method passed its check against 73 measured couplings of 45 centres: HSE06's median error in a coupling's size was 7%, with 65 within 30%. DD-PBE0's was 7%, r²SCAN's 10% and PBEsol's 19%. HSE06's median error in 16 measured quadrupole couplings' sizes was 8%, and 58 of 71 centres had the point group of their source's model. Signs weren't checked, and many of the measured values were read from abstracts or from others' tables. Another 8 measured centres have no finished calculation.", "known_error": "In tests in HSE06 on a few centres, the largest coupling of the atom with the most spin changed by up to 7% in a cell twice as large (5 centres, in SiC, AlN, Si₃N₄ and HfO₂), by up to 3% with a higher cutoff and finer grids (9 centres), and by under 1% when relaxed further (10). In the first two of those tests, weaker couplings changed by up to 11% and 6%. All of those were at the Γ point. For five more centres in smaller cells of InGaZnO₄, In₂O₃ and ZnO, three of them at a mean-value point, the higher cutoff and finer grids changed none by over 4%. In narrower gaps the spin reaches further, and the errors are larger: for Se⁺ in Si, in PBEsol, 512 sites on a mesh changed the nearest Si's coupling by about 20%, and a weaker one by over a factor of two. Each PAW file was tested on a few small radicals or free ions, against all-electron X2C in PySCF in the same functional, with the coupling's operator by our own code. Each isotope below has VASP's error in a for the worst test with s-like spin, and for the worst with pure p or d spin, whose a comes from polarisation alone, where there was such a test. Those errors are percentages of the all-electron HSE06 value, and a positive one lies on the side away from zero. With p or d spin, much of r²SCAN's and PBEsol's difference from HSE06 in a is this error in the core's treatment, so b and the atoms' spins compare the functionals more fairly. The field gradients weren't tested in that way. Quadrupole couplings of B, Zn, Ga, Ge and In may be somewhat off. Searching 61 defects again, with three times the random moves, found a lower state at 7 of their 183 stable charges (4%).", "definitions": "Couplings are for H = S·A·I, with the state's whole spin S, and include the sign of the isotope's magnetic moment. The isotropic part a is the contact term. The axial part b is half of the dipolar principal value of largest size, so an axial tensor has a + 2b along its axis and a − b across it. At g = 2, 28.0 MHz splits a line by 1 mT. Vzz is the electric field gradient's principal value of largest size, and η is |Vxx − Vyy|/|Vzz|. In the methods other than HSE06, b and Vzz are from the principal values whose axes lie nearest to HSE06's. An atom's spin is the net spin, in electrons, of all the space that is nearer to it than to any other atom, so a vacancy's is shared among its neighbours. The parts by angular momentum are those within its PAW sphere, which misses much of a diffuse orbital and can take in some of a neighbour's. Places are in Å from the defect's middle. They and the axes are in the Cartesian frame of the primitive cell below. A small v is a vacancy.", "notes": ["Spin lies in the d shell of Fe. Except in high-spin d⁵ and octahedral d³, the missing orbital term can change its couplings by up to a factor of three, or even their sign.", "The quadrupole coupling of Al may be somewhat too small, through its PAW file."], "structure_in_HSE06": {"in_words": "One Fe lies on a 4-fold site of Al, with 4 N at 1.89 to 1.91 Å.", "atoms_as_element_x_y_z_spin": ["Fe 0.00 0.00 0.00 3.70", "N 0.00 0.00 1.89 -0.19", "N -1.59 -0.92 -0.54 0.14", "N 1.59 -0.92 -0.54 0.14", "N 0.00 1.84 -0.54 0.14"]}, "spin_on_all_atoms_by_element": {"HSE06": {"Al": 0.12, "Fe": 3.7, "N": 0.18}, "DD-PBE0": {"Al": 0.12, "Fe": 3.67, "N": 0.21}, "r²SCAN": {"Al": 0.13, "Fe": 3.44, "N": 0.43}, "PBEsol": {"Al": 0.17, "Fe": 3.16, "N": 0.67}, "PBEsol on the mesh": {"Al": 0.17, "Fe": 3.15, "N": 0.68}}, "isotopes": {"⁵⁷Fe": {"I": "1/2", "γ/2π_MHz/T": 1.379, "natural_abundance_percent": 2.119, "tests_on_radicals": {"with pure d spin": {"all_electron_a_in_HSE06_MHz": -40.0, "VASP's_error_percent": {"HSE06": -3, "r²SCAN": 23, "PBEsol": 2}}}}, "¹⁴N": {"I": "1", "γ/2π_MHz/T": 3.078, "Q_barn": 0.02044, "natural_abundance_percent": 99.632, "tests_on_radicals": {"with s-like spin": {"all_electron_a_in_HSE06_MHz": 127, "VASP's_error_percent": {"HSE06": 2, "r²SCAN": 13, "PBEsol": 5}}, "with pure p spin": {"all_electron_a_in_HSE06_MHz": 26.2, "VASP's_error_percent": {"HSE06": 6, "r²SCAN": 67, "PBEsol": 22}}, "VASP's_error_in_b_in_HSE06_percent": 3}}, "²⁷Al": {"I": "5/2", "γ/2π_MHz/T": 11.103, "Q_barn": 0.1466, "natural_abundance_percent": 100.0, "tests_on_radicals": {"with s-like spin": {"all_electron_a_in_HSE06_MHz": 640, "VASP's_error_percent": {"HSE06": -1, "r²SCAN": -5, "PBEsol": 0}}, "with pure p spin": {"all_electron_a_in_HSE06_MHz": -118, "VASP's_error_percent": {"HSE06": 4, "r²SCAN": 11, "PBEsol": -4}}, "VASP's_error_in_b_in_HSE06_percent": 0}}}, "about_the_shells": "No symmetry was imposed on the runs. The approximate point group has those of the crystal's operations that keep the nearby atoms within 0.07 Å (0.2 Å in a flexible network, if its bonds match), and the main spins and their couplings within 15%, in HSE06 or on a mesh if one was run. Spins and tensors are averaged over it, since the supercell and its k-point often have less symmetry than the defect. Where they split like nuclei by more than that, the group found is too low. A shell is the nuclei of one element that lie about as far from the defect's middle and whose principal values match within about 5% of the largest, by symmetry or by chance. Its values are their mean, and its place, neighbours and axis are those of one of them. Only the defect's own atoms, those with the most spin and the most strongly coupled are given, and none that lies nearly as close to the defect's image in the next cell. The values are for one frozen structure, whose spin can be gathered on fewer atoms than ESR finds. A real centre that hops or tunnels between like distortions shows their average, and one on another of the host's sites may differ.", "approximate_point_group": "C3v", "shells": [{"nucleus": "⁵⁷Fe", "count": 1, "role": "the defect's own and the one with the most spin in HSE06", "place_Å": "0.00 0.00 0.00", "neighbours": "4 N at 1.89 to 1.91 Å", "spin_on_each_atom": {"HSE06": 3.7, "DD-PBE0": 3.669, "r²SCAN": 3.442, "PBEsol": 3.157, "PBEsol on the mesh": 3.152}, "spin_in_its_sphere_in_HSE06": {"s": 0.02, "p": 0.063, "d": 3.537}, "isotropic_a_MHz": {"HSE06": -13.0, "DD-PBE0": -13.1, "r²SCAN": -9.81, "PBEsol": -11.3, "PBEsol on the mesh": -11.3}, "core's_part_of_a_in_HSE06_MHz": -30.4, "axial_b_MHz": {"HSE06": -2.87, "DD-PBE0": -2.94, "r²SCAN": -3.19, "PBEsol": -3.58, "PBEsol on the mesh": -3.63}, "principal_values_in_HSE06_MHz": [-18.7, -10.1, -10.1], "axis_of_b_in_HSE06": "0.00 0.00 1.00"}, {"nucleus": "¹⁴N", "count": 3, "place_Å": "-1.59 -0.92 -0.54", "from_the_nearest_atom_with_the_most_spin_Å": 1.91, "neighbours": "3 Al at 1.90 to 1.94 Å and 1 Fe at 1.91 Å", "spin_on_each_atom": {"HSE06": 0.139, "DD-PBE0": 0.143, "r²SCAN": 0.171, "PBEsol": 0.198, "PBEsol on the mesh": 0.198}, "spin_in_its_sphere_in_HSE06": {"s": 0.007, "p": 0.083}, "isotropic_a_MHz": {"HSE06": 4.53, "DD-PBE0": 4.48, "r²SCAN": 5.79, "PBEsol": 3.71, "PBEsol on the mesh": 3.88}, "core's_part_of_a_in_HSE06_MHz": -1.62, "axial_b_MHz": {"HSE06": 1.28, "DD-PBE0": 1.29, "r²SCAN": 1.32, "PBEsol": 1.17, "PBEsol on the mesh": 1.13}, "principal_values_in_HSE06_MHz": [7.08, 4.3, 2.2], "quadrupole_coupling_eQVzz/h_MHz": {"HSE06": 0.98, "DD-PBE0": 0.98, "r²SCAN": 0.95, "PBEsol": 0.88, "PBEsol on the mesh": 0.87}, "η_in_HSE06": 0.34}, {"nucleus": "¹⁴N", "count": 1, "place_Å": "0.00 0.00 1.89", "from_the_nearest_atom_with_the_most_spin_Å": 1.89, "neighbours": "1 Fe at 1.89 Å and 3 Al at 1.95 Å", "spin_on_each_atom": {"HSE06": -0.19, "DD-PBE0": -0.179, "r²SCAN": -0.065, "PBEsol": 0.024, "PBEsol on the mesh": 0.02}, "spin_in_its_sphere_in_HSE06": {"s": -0.003, "p": -0.143}, "isotropic_a_MHz": {"HSE06": 0.37, "DD-PBE0": 0.35, "r²SCAN": 0.37, "PBEsol": 0.12, "PBEsol on the mesh": 0.06}, "core's_part_of_a_in_HSE06_MHz": 2.5, "axial_b_MHz": {"HSE06": -3.72, "DD-PBE0": -3.63, "r²SCAN": -2.55, "PBEsol": -1.84, "PBEsol on the mesh": -1.88}, "principal_values_in_HSE06_MHz": [-7.07, 4.09, 4.09], "axis_of_b_in_HSE06": "0.00 0.00 1.00", "quadrupole_coupling_eQVzz/h_MHz": {"HSE06": 4.07, "DD-PBE0": 4.04, "r²SCAN": 3.35, "PBEsol": 2.83, "PBEsol on the mesh": 2.86}, "η_in_HSE06": 0.0}, {"nucleus": "²⁷Al", "count": 3, "place_Å": "-1.60 -0.93 2.51", "from_the_nearest_atom_with_the_most_spin_Å": 3.12, "neighbours": "4 N at 1.87 to 1.95 Å", "spin_on_each_atom": {"HSE06": 0.008, "DD-PBE0": 0.008, "r²SCAN": 0.009, "PBEsol": 0.011, "PBEsol on the mesh": 0.011}, "spin_in_its_sphere_in_HSE06": {"s": 0.002, "p": 0.005}, "isotropic_a_MHz": {"HSE06": 4.99, "DD-PBE0": 4.93, "r²SCAN": 4.55, "PBEsol": 3.89, "PBEsol on the mesh": 3.95}, "axial_b_MHz": {"HSE06": 0.73, "DD-PBE0": 0.74, "r²SCAN": 0.79, "PBEsol": 0.89, "PBEsol on the mesh": 0.88}, "principal_values_in_HSE06_MHz": [6.45, 4.46, 4.07], "axis_of_b_in_HSE06": "-0.62 -0.36 0.70", "quadrupole_coupling_eQVzz/h_MHz": {"HSE06": 6.66, "DD-PBE0": 6.65, "r²SCAN": 6.05, "PBEsol": 6.01, "PBEsol on the mesh": 6.03}, "η_in_HSE06": 0.55}, {"nucleus": "²⁷Al", "count": 6, "place_Å": "1.56 -2.73 0.04", "from_the_nearest_atom_with_the_most_spin_Å": 3.14, "neighbours": "4 N at 1.87 to 1.90 Å", "spin_on_each_atom": {"HSE06": 0.012, "DD-PBE0": 0.012, "r²SCAN": 0.013, "PBEsol": 0.017, "PBEsol on the mesh": 0.017}, "spin_in_its_sphere_in_HSE06": {"s": 0.002, "p": 0.004, "d": 0.003}, "isotropic_a_MHz": {"HSE06": 4.13, "DD-PBE0": 4.21, "r²SCAN": 4.48, "PBEsol": 5.3, "PBEsol on the mesh": 5.58}, "axial_b_MHz": {"HSE06": 0.86, "DD-PBE0": 0.86, "r²SCAN": 0.87, "PBEsol": 0.93, "PBEsol on the mesh": 0.93}, "principal_values_in_HSE06_MHz": [5.85, 3.49, 3.06], "axis_of_b_in_HSE06": "-0.24 0.95 -0.20", "quadrupole_coupling_eQVzz/h_MHz": {"HSE06": -2.6, "DD-PBE0": -2.6, "r²SCAN": -2.53, "PBEsol": -2.56, "PBEsol on the mesh": -2.54}, "η_in_HSE06": 0.96}, {"nucleus": "²⁷Al", "count": 3, "place_Å": "-1.56 -0.90 -2.48", "from_the_nearest_atom_with_the_most_spin_Å": 3.06, "neighbours": "4 N at 1.88 to 1.94 Å", "spin_on_each_atom": {"HSE06": 0.004, "DD-PBE0": 0.004, "r²SCAN": 0.005, "PBEsol": 0.008, "PBEsol on the mesh": 0.008}, "spin_in_its_sphere_in_HSE06": {"s": 0.001, "d": 0.001}, "isotropic_a_MHz": {"HSE06": 2.72, "DD-PBE0": 2.67, "r²SCAN": 2.47, "PBEsol": 2.7, "PBEsol on the mesh": 2.58}, "axial_b_MHz": {"HSE06": 0.68, "DD-PBE0": 0.68, "r²SCAN": 0.68, "PBEsol": 0.74, "PBEsol on the mesh": 0.74}, "principal_values_in_HSE06_MHz": [4.07, 2.15, 1.93], "axis_of_b_in_HSE06": "0.46 0.27 0.85", "quadrupole_coupling_eQVzz/h_MHz": {"HSE06": 6.13, "DD-PBE0": 6.16, "r²SCAN": 6.0, "PBEsol": 6.13, "PBEsol on the mesh": 6.12}, "η_in_HSE06": 0.14}, {"nucleus": "²⁷Al", "count": 1, "place_Å": "0.00 0.00 5.01", "from_the_nearest_atom_with_the_most_spin_Å": 5.01, "neighbours": "4 N at 1.89 Å", "spin_on_each_atom": {"HSE06": 0.002, "DD-PBE0": 0.002, "r²SCAN": 0.001, "PBEsol": 0.001, "PBEsol on the mesh": 0.001}, "spin_in_its_sphere_in_HSE06": {"d": 0.001}, "isotropic_a_MHz": {"HSE06": -0.87, "DD-PBE0": -0.86, "r²SCAN": -0.52, "PBEsol": -0.46, "PBEsol on the mesh": -0.58}, "axial_b_MHz": {"HSE06": 0.11, "DD-PBE0": 0.11, "r²SCAN": 0.12, "PBEsol": 0.13, "PBEsol on the mesh": 0.13}, "principal_values_in_HSE06_MHz": [-0.98, -0.98, -0.65], "axis_of_b_in_HSE06": "0.00 0.00 1.00", "quadrupole_coupling_eQVzz/h_MHz": {"HSE06": 0.35, "DD-PBE0": 0.36, "r²SCAN": 0.46, "PBEsol": 0.48, "PBEsol on the mesh": 0.44}}, {"nucleus": "²⁷Al", "count": 3, "place_Å": "-3.11 1.80 -2.46", "from_the_nearest_atom_with_the_most_spin_Å": 4.36, "neighbours": "4 N at 1.89 to 1.90 Å", "spin_on_each_atom": {"HSE06": 0.0, "DD-PBE0": 0.0, "r²SCAN": 0.0, "PBEsol": 0.0, "PBEsol on the mesh": 0.0}, "isotropic_a_MHz": {"HSE06": 0.14, "DD-PBE0": 0.14, "r²SCAN": 0.14, "PBEsol": 0.08, "PBEsol on the mesh": 0.05}, "axial_b_MHz": {"HSE06": 0.26, "DD-PBE0": 0.26, "r²SCAN": 0.25, "PBEsol": 0.24, "PBEsol on the mesh": 0.24}, "principal_values_in_HSE06_MHz": [0.65, -0.12, -0.11], "axis_of_b_in_HSE06": "0.70 -0.40 0.59", "quadrupole_coupling_eQVzz/h_MHz": {"HSE06": 2.0, "DD-PBE0": 2.0, "r²SCAN": 1.95, "PBEsol": 1.91, "PBEsol on the mesh": 1.88}, "η_in_HSE06": 0.27}], "agreement_between_methods": {"about": "Each is against HSE06. The overlap is 1 − Σ|s − s′|/Σ(|s| + |s′|) over all atoms, and is 1 where their spins are the same. The counts and the mean are over the shells above that have a principal value of 5 MHz or more in HSE06, and the mean is of the changes' sizes, in the principal value whose axis lies nearest to that of HSE06's largest. DD-PBE0 has nearly HSE06's share of exact exchange in this host, so their agreement is little test.", "DD-PBE0": {"overlap_of_the_atoms'_spins": 0.99, "shells_with_the_same_sign_of_a": "5 of 5", "same_strongest_shell": true, "mean_change_in_the_largest_principal_value_percent": 1}, "r²SCAN": {"overlap_of_the_atoms'_spins": 0.94, "shells_with_the_same_sign_of_a": "5 of 5", "same_strongest_shell": true, "mean_change_in_the_largest_principal_value_percent": 15}, "PBEsol": {"overlap_of_the_atoms'_spins": 0.87, "shells_with_the_same_sign_of_a": "5 of 5", "same_strongest_shell": true, "mean_change_in_the_largest_principal_value_percent": 20}}, "host_crystal": {"space_group": "P6_3mc", "primitive_cell_Å": ["3.1071 0.0000 0.0000", "-1.5536 2.6908 0.0000", "0.0000 0.0000 4.9789"], "supercell_matrix": [[-4, 0, 0], [1, -2, 2], [2, 5, 0]], "nearest_image_Å": 12.4}, "run_times": ["a rough start in PBEsol or PBEsol+U, an HSE06 relaxation, and the couplings in HSE06 and then in the three other methods, and in PBEsol on a mesh, in VASP (160 atoms): 5,515 s on 16 vCPUs (AMD EPYC)."]}